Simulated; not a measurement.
{"what": "The least recoil energy that knocks CuCl off a surface, as in sputtering and in the ion step of plasma atomic layer etching", "surface": "bare Cu(111), then modified (added Cl: 3 in the cell, or 4.6 per nm²)", "kick": "It's given to the group CuCl, led by its Cu, with ligands that it shared with its neighbours, along the outward normal. All its atoms get the same velocity, whereas a real collision usually hits one. Of a recoil of the Cu alone, only 64% would be the motion of the group as a whole, so its threshold could be quite different.", "series": "Other records change the material, its ending, the modifier, its coverage, the kicked atoms or the angle.", "method": "Born–Oppenheimer molecular dynamics in plane-wave PAW DFT, with r²SCAN in VASP, a cutoff of 400 eV and no dipole correction. It has a shifted 2×2 mesh, Gaussian smearing of 0.2 eV, whose free energy it follows, and the PAW files Cl and Cu.", "search": "The kicked atoms are given one common velocity, and the rest start still, at 0 K. Velocity Verlet moves them on VASP's forces, with no thermostat and a time step that keeps each move under about 0.1 Å. As bonds stretch, the electrons are solved again from spin-polarised starts, and a lower state is taken. A trial near the threshold then goes back to about where that state became the lower. The energy that it still gains is added to the outward motion of the kicked atoms and their ligands. A trial ends once the leading atom has turned back, or has come clear, with whatever it carries, by 2.5 Å more than the covalent radii's sum and at least 4 Å, or by 0.8 Å less once it's over the whole slab and pulled by under 0.2 eV/Å. One that does neither in 1.6 ps or 700 steps, or that nears the slab's next image, counts as not leaving. One that is clear counts as leaving if it has energy to spare. That is its kinetic energy along the normal, less the binding that remains and the numerical drift of the total energy, of which a hot molecule, or one with atoms that weren't kicked, is charged only its rise's share. The binding comes from the slab and the fragment calculated apart, each neutral and as it stands. Kicks are tried until one that takes it off and one that doesn't lie within 6%. That assumes that a stronger kick never does less, which can fail where the atom runs into others or can take them with it. Where that seemed likely, a weaker kick was tried too.", "limits": "This is one site and one direction, and counts only the first flight. What leaves is taken to be neutral, and the electrons stay in their lowest state that was found. Their total spin is free to change, which a real flight may be too quick for, and would then cost more. There are no vibrations, which would spread the threshold, and no spin–orbit coupling, which would lower it for a heavy open-shell atom. It isn't the ion energy at which sputtering begins, since an ion passes on only part of its energy, and that has to be turned outwards.", "check_against_measurements": "Three thresholds in r²SCAN were checked against electron-beam damage. A threshold's largest part is the energy to free an atom, which was checked by 24 elements' cohesive energies, without zero-point or spin–orbit terms. In r²SCAN those are a mean of 0.36 eV (6%) off, and the differences between elements 0.51 eV (25%), of which 94% have the right sign. The three thresholds meet the marks that were set beforehand, but those differences miss theirs, of 20%, so a comparison between elemental solids is rough. Cu's own cohesive energy is 3.86 eV, 10.7% over the measured one (Kittel, 2005). Its bonds to other elements weren't checked.", "slab": "Cu₆₀Cl₃, over 66 Å². The slab was cut from the bulk crystal, with 5 atomic layers. The lowest 2 are held at the bulk's places. The modified layer is the lowest, in r²SCAN+rVV10 in our DFT code, of those that learned potentials proposed after 9,078 trial structures. A plasma leaves a layer that is less ordered, and often thicker. Its lattice is r²SCAN+rVV10's, from our DFT code. Its free atoms were relaxed in r²SCAN in VASP, to a largest force of 0.03 eV/Å.", "threshold_in_r²SCAN": {"eV": 4.88, "between_eV": [4.867, 5.135], "found": "where the spare energy vanishes, by interpolation", "the_Cu_leaves_just_above_it_as": "CuCl", "ratio_to_the_frozen_removal_energy": 1.01}, "the_kicked_atoms": {"about": "In r²SCAN, before the kick. Bonds are judged by distance, up to 1.25 times the covalent radii's sum, but none is counted between a compound's cations, and only one for an H on a non-metal. Bader's charges scatter by about 0.1 e between like atoms.", "kicked_mass_Da": 99.0, "depth_of_the_Cu_under_the_highest_atom_Å": 1.82, "bonds_to_the_rest_Å": {"Cu–Cu": [2.46, 2.46, 2.51, 2.51, 2.51, 2.56, 2.56, 2.59, 2.59], "Cl–Cu": [2.37, 2.38]}, "bonds_within_the_group_Å": {"Cu–Cl": [2.36]}, "Bader_charges_e": {"the_kicked_Cu": 0.14, "the_whole_group": -0.38, "mean_of_the_atoms_that_hold_it": {"Cu": 0.07}}}, "frozen_removal_energy": {"about": "The energy to take the kicked atoms far away with every atom frozen, theirs and the slab's, as single points on the r²SCAN structure. The slab and the free atoms are each neutral, and each the lowest that a few starting spins led to. The other methods start from r²SCAN's electronic states, and only rVV10 has long-range dispersion. Nothing relaxes, so it's more than a desorption energy.", "eV": {"r²SCAN": 4.84, "r²SCAN+rVV10": 5.28, "PBEsol": 5.04, "RPBE": 3.2}, "the_methods": "agree that it costs energy", "spread_eV": 2.08, "spread_%_of_r²SCAN's": 42.8, "moments_in_r²SCAN_μB": {"free CuCl": 0, "the slab that is left": 0.0}}, "trials_in_r²SCAN": [{"kick_eV": 4.867, "outcome": "CuCl comes clear, but would fall back", "after_fs": 299, "steps_calculated": 75, "highest_rise_of_the_group's_centre_Å": 3.97, "kinetic_energy_along_the_normal_eV": 0.09, "binding_that_remains_eV": 0.11, "spare_eV": -0.01, "drift_of_the_total_energy_%_of_the_kick": -0.3}, {"kick_eV": 5.135, "outcome": "CuCl leaves", "after_fs": 236, "steps_calculated": 62, "highest_rise_of_the_group's_centre_Å": 4.0, "kinetic_energy_along_the_normal_eV": 0.37, "binding_that_remains_eV": 0.08, "spare_eV": 0.32, "drift_of_the_total_energy_%_of_the_kick": -0.5}, {"kick_eV": 7.083, "outcome": "CuCl leaves", "after_fs": 150, "steps_calculated": 51, "highest_rise_of_the_group's_centre_Å": 4.13, "kinetic_energy_along_the_normal_eV": 2.42, "binding_that_remains_eV": 0.08, "spare_eV": 2.34, "drift_of_the_total_energy_%_of_the_kick": 0.1}], "the_slowest_flight_that_left": {"about": "In r²SCAN, after the kick of 5.135 eV. The rise, the kinetic energy and the pull are along the normal, for the centre of mass of the kicked atoms with any ligands that hung on them, less any that have broken away. Their moment is that within the PAW spheres, which hold only part of it.", "columns": ["fs", "rise_Å", "kinetic_energy_eV", "the_cell's_potential_energy_eV", "pull_back_eV_per_Å", "moment_μB"], "rows": [[16.71, 0.52, 4.54, 0.57, 1.65, 0.0], [34.4, 1.02, 3.73, 1.26, 1.69, 0.0], [56.17, 1.57, 2.8, 2.1, 1.61, 0.0], [79.01, 2.06, 2.01, 2.92, 1.45, 0.0], [106.93, 2.55, 1.3, 3.73, 1.27, 0.0], [142.66, 3.05, 0.79, 4.05, 0.79, 0.0], [182.85, 3.5, 0.52, 4.23, 0.43, 0.0]], "hardest_pull_eV_per_Å": 1.75, "at_a_rise_of_Å": 1.1, "as_CuCl_comes_clear": {"angle_from_the_normal_deg": 0, "kinetic_energy_of_its_sideways_motion_eV": 0.0, "kinetic_energy_of_its_rotation_and_vibration_eV": 0.09, "kinetic_energy_of_the_slab_eV": 0.14, "largest_move_of_an_atom_of_the_slab_Å": 0.19}}, "tests_of_the_method": {"The frozen removal energy in r²SCAN on a shifted 4×4 mesh": {"eV": 4.87, "difference_eV": 0.02, "difference_%": 0.5}, "The frozen removal energy in r²SCAN with harder or semicore PAW files at 600 eV": {"eV": 4.87, "difference_eV": 0.02, "difference_%": 0.5}}, "structure": {"about": "In Å, with atoms counted from 0.", "cell": [[8.721, 0.0, 0.0], [-4.36, 7.553, 0.0], [0.0, 0.0, 24.0]], "symbols": ["Cu", "Cu", "Cu", "Cu", "Cu", "Cu", "Cu", "Cu", "Cu", "Cu", "Cu", "Cu", "Cu", "Cu", "Cu", "Cu", "Cu", "Cu", "Cu", "Cu", "Cu", "Cu", "Cu", "Cu", "Cu", "Cu", "Cu", "Cu", "Cu", "Cu", "Cu", "Cu", "Cu", "Cu", "Cu", "Cu", "Cu", "Cu", "Cu", "Cu", "Cu", "Cu", "Cu", "Cu", "Cu", "Cu", "Cu", "Cu", "Cu", "Cu", "Cu", "Cu", "Cu", "Cu", "Cu", "Cu", "Cu", "Cu", "Cu", "Cu", "Cl", "Cl", "Cl"], "positions": [[-1.454, 2.518, 2.0], [-1.454, 5.035, 2.0], [-3.634, 6.294, 2.0], [0.727, 1.259, 2.0], [0.727, 3.776, 2.0], [2.907, 0.0, 2.0], [2.907, 2.518, 2.0], [2.907, 5.035, 2.0], [0.727, 6.294, 2.0], [5.087, 1.259, 2.0], [5.087, 3.776, 2.0], [7.267, 0.0, 2.0], [-0.727, 1.259, 4.056], [-0.727, 3.776, 4.056], [-2.907, 5.035, 4.056], [1.454, 0.0, 4.056], [1.454, 2.518, 4.056], [-0.727, 6.294, 4.056], [3.634, 1.259, 4.056], [3.634, 3.776, 4.056], [1.454, 5.035, 4.056], [5.814, 0.0, 4.056], [5.814, 2.518, 4.056], [3.634, 6.294, 4.056], [-0.002, -0.002, 6.108], [-0.003, 2.522, 6.124], [-2.18, 3.774, 6.108], [-2.179, 6.295, 6.141], [2.178, 1.258, 6.107], [-0.001, 5.033, 6.109], [4.361, -0.002, 6.107], [4.357, 2.512, 6.121], [2.181, 3.773, 6.105], [2.185, 6.293, 6.125], [6.537, 1.257, 6.105], [4.359, 5.034, 6.108], [-3.657, 6.287, 8.182], [0.721, 1.26, 8.172], [-1.462, 2.512, 8.201], [-1.448, 5.012, 8.182], [2.917, 0.018, 8.185], [0.73, 3.78, 8.203], [0.73, 6.289, 8.173], [5.088, 1.25, 8.203], [2.899, 2.514, 8.203], [2.907, 5.025, 8.201], [7.269, 0.005, 8.203], [5.082, 3.768, 8.169], [-2.904, 5.04, 10.19], [1.459, -0.024, 10.189], [-0.731, 1.239, 10.229], [-0.764, 3.825, 10.283], [-0.75, 6.287, 10.189], [1.462, 2.499, 10.236], [1.438, 5.021, 10.229], [5.794, -0.001, 10.237], [3.594, 1.19, 10.286], [3.631, 3.781, 10.229], [3.693, 6.286, 10.283], [5.819, 2.517, 10.229], [4.35, 2.498, 12.098], [2.182, 6.292, 12.1], [-0.003, 2.52, 12.099]], "held_atoms": [0, 1, 2, 3, 4, 5, 6, 7, 8, 9, 10, 11, 12, 13, 14, 15, 16, 17, 18, 19, 20, 21, 22, 23], "kicked_atoms": [51, 62], "direction_of_the_kick": [0, 0, 1], "moves_of_over_0.2_Å_by_the_end_of_the_trial_at_5.135_eV": {"Cu 51": [0.17, -0.28, 3.99], "Cl 62": [-0.34, 0.55, 4.01]}}, "run_times": ["r²SCAN relaxation in VASP (63 atoms): 2,530 s on 32 vCPUs (AMD EPYC).", "single point in VASP (r²SCAN), 9 runs (61 to 63 atoms): 258 to 1,469 s each on 32 vCPUs (AMD EPYC, Intel Xeon).", "single points of a free atom or molecule in VASP, in several spin states (r²SCAN), 5 runs (2 atoms): 81 to 387 s each on 16 vCPUs (AMD EPYC, Intel Xeon).", "a leg of a r²SCAN trajectory in VASP, 7 runs (63 atoms): 1,981 to 4,634 s each on 32 vCPUs (AMD EPYC, Intel Xeon).", "single points in VASP (r²SCAN, r²SCAN+rVV10, PBEsol, RPBE), 2 runs (61 to 63 atoms): 376 to 425 s each on 32 vCPUs (AMD EPYC).", "single points of a free atom or molecule in VASP, in several spin states (r²SCAN, r²SCAN+rVV10, PBEsol, RPBE) (2 atoms): 152 s on 16 vCPUs (AMD EPYC).", "r²SCAN single point in VASP, with Bader's charges by critic2 (63 atoms): 406 s on 32 vCPUs (AMD EPYC)."]}